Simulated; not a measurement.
{"formula": "LuRu2", "space_group": "P6_3/mmc", "property": "magnetic ground state among collinear orders", "method": {"name": "r²SCAN", "program": "dft", "known_error": "On metals with no moment on V to Ni or in an f shell in our tests, it told rightly whether a magnet has a net moment or is an antiferromagnet in 4 of 7, gave moments to 7 of 18 that have no magnetic order, and made weak magnets' moments several times too large. Its competing phases and elements may have used one too. Put on one zero, their energies agreed within 0.13 meV per atom in nine of ten, but about one magnetic run in fifty ended in another state."}, "notes": ["The moments are spins alone, and a site's is that within a sphere whose radius is about 0.4 of its atom's shortest bond.", "A label such as Ru1 counts that element's sites, in the structure's order."], "caution": "Some of these results are doubtful; see the notes after them.", "structure": {"cell": {"a": 5.177, "c": 8.783}, "sites": [["Lu", "4f", "1/3", "2/3", 0.067], ["Ru", "2a", 0, 0, 0], ["Ru", "6h", 0.8284, 0.6568, 0.25]], "relaxed_in": "r²SCAN", "starting_structure": "a calculated one from the Materials Project"}, "values": {"magnetic_order": "ferromagnetic", "kind_of_order_is_decided_in_this_method": false, "net_moment_μB_per_formula_unit": 0.21, "magnetisation_T": 0.048, "site_moments_μB": {"Ru1": 0.09, "Ru2": 0.12}, "spin_polarisation_at_fermi_level_percent": -11, "list_of_orders": [{"order": "parallel spins", "energy_meV_per_magnetic_atom": 0}, {"order": "no moments", "energy_meV_per_magnetic_atom": 0.1}]}, "ground_state": {"method": "r²SCAN", "program": "dft", "energy_above_hull_meV_per_atom": 0}, "notes_on_the_results": {"notes": ["By their coarse meshes of k-points, the list's energies can be several meV off.", "The polarisation is averaged over about 0.1 eV, and is negative since it favours the minority spin.", "Learned potentials relaxed some other structures of this formula and put them higher, and DFT didn't calculate them, so one may still be lower.", "The magnetic order is undecided, since the lowest states are too close to rank with confidence. The values are for one of them. DFT often gives a metal weak moments that the real one lacks, so this one's may not be real.", "This is the lowest state found from eight collinear starts. The list's distances and energies, per Ru, are from rougher runs with fewer k-points, on the structure relaxed from parallel spins. With the full k-points, and relaxed only where that promised a gain, the best other state lies 0.6 meV per Ru higher."]}}